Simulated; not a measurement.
{"formula": "RbCu2VS4", "space_group": "Ama2", "property": "spin–orbit splittings at the band edges", "method": {"name": "r²SCAN with spin–orbit coupling", "program": "dft", "known_error": "In our tests on 11 semiconductors with no atom heavier than tellurium, r²SCAN's split-off energies were typically 5% under the measured ones (in Carrier and Wei, arXiv:cond-mat/0403409), while its gaps are usually too narrow, and its spin splittings have had only one test against measurement (Sakano et al., arXiv:1205.3005)."}, "notes": ["The bands, and so the gap, were made self-consistent with spin–orbit coupling, with no atom moved.", "Coordinates of k are in the reciprocal axes of the conventional cell.", "The remaining notes are on the crystal's structure and ground state.", "r²SCAN puts Cu's and Ag's filled d levels too high, so such a compound's gap is typically 0.6 to 1.1 eV too narrow, and can close."], "caution": "Some of these results are doubtful; see the notes after them.", "values": {"r²SCAN_gap_without_the_coupling_eV": 1.28, "r²SCAN_gap_with_the_coupling_eV": 1.27, "valence_top_at": "zone-boundary point k = (0, 0.5, 0.5)", "conduction_bottom_at": "near k = (0.25, 0, 0)", "valence_spin_splitting_meV": 0, "valence_spin_splitting_coefficient_α_eV_Å": 0.07, "conduction_spin_splitting_meV": 7}, "measured": ["Measured: band gap 1.45 eV (optical measurement)."], "structure": {"cell": {"a": 7.404, "b": 18.397, "c": 5.391}, "sites": [["Rb", "4b", 0.25, 0.1826, 0], ["Cu", "4a", 0, 0, 0.2629], ["Cu", "4b", 0.25, 0.396, 0.2464], ["V", "4b", 0.25, 0.3934, 0.7468], ["S", "4b", 0.25, 0.2991, 0.5096], ["S", "4b", 0.25, 0.4927, 0.5137], ["S", "8c", 0.0095, 0.3942, 0.9814]], "relaxed_in": "r²SCAN", "starting_structure": "a measured one from the Crystallography Open Database"}, "ground_state": {"method": "r²SCAN", "program": "dft", "energy_above_hull_meV_per_atom": 0, "magnetic_order": "none"}, "notes_on_the_results": {"notes": ["r²SCAN's gap with the coupling, 1.27 eV, is well under HSE06's with spin–orbit coupling, 2.14, which can make the spin splittings many times too large.", "Without the coupling, the valence edge at the zone-boundary point k = (0, 0.5, 0.5) has three levels within 149 meV. With it, the second pair of levels there lies 85 meV lower than the first, and the third 157 meV lower. The closest fit to one threefold level has a split-off energy of 40 meV. That doesn't count as a value, since unrelated levels can fit so small an energy by chance.", "Without the coupling, the conduction edge isn't a threefold level that lies clear of the other bands, so it gets no split-off energy.", "Spins at the valence edge: the band's two branches lie within 1 meV of each other. Near the zone-boundary point k = (0, 0.5, 0.5) they part by 2αk, with a linear coefficient α of 0.07 eV Å along [1 0 0] and next to nothing across it. The spins keep mostly to one axis, roughly along [0 1 3]. Their component along it makes up 97% of their squared length, with each direction of k weighted by its splitting squared. The points that are equivalent to it, or nearly, have other axes, and over them all the share is 56%. Rashba's pattern makes up 64% of the spins' squared length, with the same weights.", "Spins at the conduction edge: the band's two branches lie 6.8 meV apart. The edge is a valley away from the k-points at which time reversal makes them meet, so it has no linear coefficient."]}, "run_times": {"this_property": ["r²SCAN+SOC single point with band energies (16 atoms, 36 k-points, with a search for the band edges over many further k-points): 86 s on 16 vCPUs (AMD EPYC)."]}}